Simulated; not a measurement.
{"formula": "Sn6SiO8", "space_group": "F-43m", "property": "pair of antisites", "of": {"defect": "Si and Sn on each other's sites", "charge": 0}, "method": {"name": "r²SCAN supercell, relaxed in a fixed cell", "program": "dft", "known_error": "It wasn't checked against measurement; in our tests larger cells changed it by up to 0.52 eV, and may change it by more where the two atoms aren't neighbours or leave their sites."}, "notes": ["Only the neutral defect was calculated, though in a crystal with a gap a charged one may cost less.", "The values leave out spin–orbit coupling.", "The remaining notes are on the crystal's structure and ground state.", "The gap in r²SCAN is typically 20 to 30% too narrow, by our tests."], "caution": "The crystal's structure or ground state is in some doubt; see the notes after the results.", "values": {"energy_to_exchange_two_nearby_atoms_eV": null}, "structure": {"cell": {"a": 10.358}, "sites": [["Sn", "24f", 0.2411, 0, 0], ["Si", "4c", 0.25, 0.25, 0.25], ["O", "16e", 0.1579, 0.1579, 0.1579], ["O", "16e", 0.8964, 0.8964, 0.8964]], "relaxed_in": "r²SCAN", "starting_structure": "a calculated one from the Open Quantum Materials Database"}, "ground_state": {"method": "r²SCAN", "program": "dft", "energy_above_hull_meV_per_atom": 54, "magnetic_order": "none"}, "notes_on_the_results": {"notes": ["Its energy isn't settled. Of the 19 atoms over 5.1 Å away, it moves 2 by more than the 0.5 Å that is allowed. The largest such move is Sn's 0.55 Å, so the supercell may be too small for it, or the crystal unstable. The crystal itself has a lower form, into which the defect lets it relax. With both atoms back on their own sites, the supercell of 60 atoms relaxes to 7 meV per atom under the crystal, or 0.39 eV in all. There Sn has moved furthest, by 0.49 Å, and to within 0.1 Å the space group is Cm. In a supercell of 60 atoms that repeats every 10.4 Å, the calculation gave 3.48 eV for the exchange of Si–Sn (3.66 Å). The swap is set against the supercell relaxed without it, which lies 0.39 eV under the undistorted crystal. A lone swap's energy in this crystal may be very different, so nothing here counts as a value. A learned potential (PET-OMat) finds the crystal itself ready to distort, as DFT does, so DFT started from the undistorted crystal. Other minima weren't looked for, and one may be lower.", "The remaining notes are on the crystal's structure and ground state.", "Another structure of this formula, a measured one (COD 9010609) in space group P6_3mc, lies 9 meV per atom below the crystal."]}, "run_times": {"this_property": ["The learned potential PET-OMat, relaxations of a supercell with an antisite pair (60 atoms, 1 defect position): 89 s on 16 vCPUs (AMD EPYC).", "r²SCAN relaxation in a fixed cell, 2 runs (60 atoms, 2×2×2 k-mesh): 39 s (8 steps) and 62 s (16 steps) on 16 vCPUs (AMD EPYC).", "r²SCAN single point, 4 runs (60 atoms): from 33 s to 79 s (both of those: 2×2×2 k-mesh, spin-polarised) on 16 vCPUs (AMD EPYC), summing to 3.4 min.", "r²SCAN single point, 2 runs (15 atoms): 9 s (32 k-points) and 11 s (108 k-points) on 4 vCPUs (AMD EPYC).", "Together these used 1.8 vCPU-hours.", "Its runs, timed or not, include those on the perfect crystal."]}}